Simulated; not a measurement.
{"formula": "WSb2O6", "space_group": "P2_1", "property": "band gap under pressure", "method": {"name": "r²SCAN, from cells of slightly less and more volume with the shape and atoms relaxed, at 0 K", "program": "dft", "known_error": "In our tests of r²SCAN on nine mostly stiff crystals without moments, the gap's dE/d ln V was on average 1.0 eV from the measured one and its dE/dP 7 meV per GPa, though a soft crystal's error per GPa can be many times that."}, "notes": ["The slopes leave out spin–orbit coupling, which can change them.", "The remaining notes are on the crystal's structure and ground state.", "The gap in r²SCAN is typically 20 to 30% too narrow, by our tests."], "values": {"gap_slope_with_pressure_meV_per_GPa": -86.8, "gap_slope_with_log_volume_eV": 4.69, "least_direct_gap_slope_with_log_volume_eV": 4.66, "hydrostatic_bulk_modulus_GPa": 54.0}, "structure": {"cell": {"a": 5.578, "b": 4.989, "c": 9.289, "beta": 96.79}, "sites": [["W", "2a", 0.2432, 0, 0.4904], ["Sb", "2a", 0.1155, 0.5091, 0.1679], ["Sb", "2a", 0.3862, 0.4025, 0.8311], ["O", "2a", 0.0331, 0.6838, 0.5588], ["O", "2a", 0.1108, 0.2736, 0.9338], ["O", "2a", 0.2337, 0.8064, 0.3153], ["O", "2a", 0.2699, 0.096, 0.6877], ["O", "2a", 0.3861, 0.6452, 0.0618], ["O", "2a", 0.463, 0.2372, 0.443]], "relaxed_in": "r²SCAN", "starting_structure": "a calculated one from the Materials Project"}, "ground_state": {"method": "r²SCAN", "program": "dft", "energy_above_hull_meV_per_atom": 0, "band_gap_eV": 2.05, "band_gap_with_spin_orbit_eV": 1.98, "magnetic_order": "none"}, "notes_on_the_results": {"notes": ["With 2% less and more volume (steps of 0.02 in ln V), and the shape and atoms relaxed, the pressure changes by +1.15 and −1.01 GPa, which is a bulk modulus of 54.0 GPa. Each 1% of volume changes a by 0.29%, b by 0.46% and c by 0.26%, and the angles too.", "The r²SCAN gap changes by −91 meV when squeezed and by +97 meV when stretched, so dE/d ln V is 4.69 eV and dE/dP is −86.8 meV per GPa.", "The least direct gap changes by −90 meV when squeezed and by +96 meV when stretched, so its dE/d ln V is 4.66 eV and its dE/dP is −86.4 meV per GPa."]}, "run_times": {"this_property": ["r²SCAN relaxation in a fixed cell, 7 runs (18 atoms, 150 k-points): from 22 s (4 steps) to 48 s (7 steps) on 16 vCPUs (AMD EPYC), summing to 4.0 min.", "r²SCAN single point with band energies, 3 runs (18 atoms, 36 k-points): from 9 s (bands at 43 k-points) to 16 s (bands at 67 k-points) on 16 vCPUs (AMD EPYC), summing to 38 s.", "Together these used 75 vCPU-minutes."]}}